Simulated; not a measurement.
{"formula": "Ca2GaAlO5", "space_group": "Cmc2_1", "property": "electric field gradients and quadrupole couplings", "method": {"name": "r²SCAN", "program": "dft", "known_error": "In our tests on 74 crystals, 83 quadrupole couplings of various elements lay typically 10% from the measured ones, and within 25% four times in five, though small ones can be far off."}, "notes": ["The gradients are for atoms at rest. Vzz is the tensor's principal value of largest size. A coupling is the size of eQVzz/h, for the isotope's tabulated quadrupole moment Q (Stone, IAEA, INDC(NDS)-0833, 2021). A site's number counts its element's sites in the structure's order.", "The remaining notes are on the crystal's structure and ground state.", "The gap in r²SCAN is typically 20 to 30% too narrow, by our tests."], "caution": "Some of these results are doubtful; see the notes after them.", "values": {"sites": {"Ca1": {"Vzz_1e21_V_per_m2": -5.14, "asymmetry": 0.04, "isotope": "43Ca", "quadrupole_coupling_size_MHz": 5.07, "highest_NQR_line_MHz": 1.09}, "Ca2": {"Vzz_1e21_V_per_m2": -2.19, "asymmetry": 0.67, "isotope": "43Ca", "quadrupole_coupling_size_MHz": 2.16, "highest_NQR_line_MHz": 0.441}, "Ga": {"Vzz_1e21_V_per_m2": 2.83, "asymmetry": 0.52, "isotope": "69Ga", "quadrupole_coupling_size_MHz": 11.7, "highest_NQR_line_MHz": 6.1}, "Al": {"Vzz_1e21_V_per_m2": 2.47, "asymmetry": 0.41, "Vzz_axis": "towards a neighbouring O", "isotope": "27Al", "quadrupole_coupling_size_MHz": 8.77, "highest_NQR_line_MHz": 2.55}, "O1": {"Vzz_1e21_V_per_m2": -2.72, "asymmetry": 0.16, "isotope": "17O", "quadrupole_coupling_size_MHz": 1.68, "highest_NQR_line_MHz": 0.502}, "O2": {"Vzz_1e21_V_per_m2": 6.69, "asymmetry": 0.9, "isotope": "17O", "quadrupole_coupling_size_MHz": 4.14, "highest_NQR_line_MHz": 1.11}, "O3": {"Vzz_1e21_V_per_m2": 4.06, "asymmetry": 0.64, "isotope": "17O", "quadrupole_coupling_size_MHz": 2.51, "highest_NQR_line_MHz": 0.705}, "O4": {"Vzz_1e21_V_per_m2": 6.79, "asymmetry": 0.47, "isotope": "17O", "quadrupole_coupling_size_MHz": 4.2, "highest_NQR_line_MHz": 1.21}, "O5": {"Vzz_1e21_V_per_m2": -2.26, "asymmetry": 0.56, "isotope": "17O", "quadrupole_coupling_size_MHz": 1.4, "highest_NQR_line_MHz": 0.399}}}, "structure": {"cell": {"a": 3.118, "b": 12.5, "c": 10.333}, "sites": [["Ca", "4a", 0, 0.0959, 0], ["Ca", "4a", 0, 0.1471, 0.3735], ["Ga", "4a", 0, 0.2203, 0.6514], ["Al", "4a", 0, 0.4671, 0.2252], ["O", "4a", 0, 0.0549, 0.6424], ["O", "4a", 0, 0.2759, 0.0209], ["O", "4a", 0, 0.3138, 0.2702], ["O", "4a", 0, 0.3761, 0.6766], ["O", "4a", 0, 0.4946, 0.8892]], "relaxed_in": "r²SCAN", "starting_structure": "a calculated one from the Alexandria database"}, "ground_state": {"method": "r²SCAN", "program": "dft", "energy_above_hull_meV_per_atom": 64, "magnetic_order": "none"}, "notes_on_the_results": {"notes": ["By Löwdin's projections, Al's p orbital along the axis of Vzz holds 0.44 electrons, and the two across it 0.42 each on average. These counts move charge from anions to cations, so they compare only between sites with like neighbours, and to about 0.03 electron. In our tests an imbalance of under 0.2 electron followed the gradient poorly.", "Where the asymmetry is near 1, Vzz's sign and axis say little.", "The remaining notes are on the crystal's structure and ground state.", "The crystal lies 64 meV per atom above another structure of this formula, one from OQMD in space group Ima2."]}, "run_times": {"this_property": ["r²SCAN single point with electric field gradients (18 atoms, 180 k-points): 14 s on 4 vCPUs (AMD EPYC).", "r²SCAN single point (18 atoms, 180 k-points): 19 s on 4 vCPUs (AMD EPYC).", "Together these used 2.2 vCPU-minutes."]}}